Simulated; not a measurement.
{"formula": "TiS2Cl2", "space_group": "C2/m", "property": "effective masses", "method": {"name": "r²SCAN+rVV10 without spin–orbit coupling or phonons, as the bare bands' conductivity masses, averaged over each edge's carriers at 300 K", "program": "The DFT code and BoltzTraP2 26.3.1"}, "notes": ["The layers lie in the ab plane.", "A carrier's mass is the harmonic mean over directions.", "The distance to the next band is the least at one k-point, among the states within 0.1 eV of the edge.", "Coordinates of k are in the reciprocal axes of the conventional cell."], "caution": "Some of these results are doubtful; see the notes after them.", "values": {"electron_mass_mₑ": 4.0, "electron_masses_by_direction_mₑ": {"at 4° from [101]": 1.9, "along b": 5.6, "along [10−1]": 25}, "electron_mass_within_layers_mₑ": 5.2, "electron_density_of_states_mass_mₑ": 7.1, "effective_density_of_conduction_states_at_300_K_per_cm3": 4.8e+20, "conduction_bottom_at": "near k = (0.17, 0, −0.21)", "distance_to_the_next_conduction_band_eV": 0.76, "hole_mass_mₑ": 2.8, "hole_masses_by_direction_mₑ": {"at 3° from [101]": 1.2, "along [10−1]": 4.8, "along b": 20}, "hole_mass_within_layers_mₑ": 4.4, "hole_density_of_states_mass_mₑ": 6.5, "effective_density_of_valence_states_at_300_K_per_cm3": 4.2e+20, "valence_top_at": "near k = (0.46, 0, −0.51)", "distance_to_the_next_valence_band_eV": 0.55}, "structure": {"cell": {"a": 6.213, "b": 11.277, "c": 6.584, "beta": 113.09}, "sites": [["Ti", "4g", 0, 0.1434, 0], ["S", "4i", 0.1448, 0, 0.3176], ["S", "4i", 0.324, 0, 0.1199], ["Cl", "8j", 0.2718, 0.2874, 0.2338]], "relaxed_in": "r²SCAN+rVV10", "starting_structure": "a calculated one from the Alexandria database"}, "ground_state": {"method": "r²SCAN+rVV10", "program": "dft", "energy_above_hull_meV_per_atom": 9, "magnetic_order": "none"}, "notes_on_the_results": {"notes": ["The gap of these bands, 1.07 eV, is well under HSE06's with spin–orbit coupling, 1.94, so their edges may be other states than the real ones, or have other shapes.", "The remaining notes are on the crystal's structure and ground state.", "At its size, the gap in r²SCAN+rVV10 is typically 20 to 40% too narrow, by our tests, and can be under half the real one."], "on_the_method": {"known_error": "We have no test on bands as narrow as its electrons', whose masses depend strongly on the functional, and whose real carriers often hop as small polarons."}}, "run_times": {"this_property": ["r²SCAN+rVV10 single point with band energies, 5 runs (10 atoms, 48 k-points): from 7 s (bands at 88 k-points) to 21 s (bands at 280 k-points) on 16 vCPUs (Intel Xeon), summing to 66 s.", "r²SCAN+rVV10 single point with band energies (10 atoms, 48 k-points, bands at 2 k-points): 11 s on 4 vCPUs (Intel Xeon).", "BoltzTraP2, band interpolation and Boltzmann transport (10 atoms, 2 bands, 546 irreducible k-points): 6 s on 4 vCPUs (AMD EPYC).", "Together these used 19 vCPU-minutes."]}}